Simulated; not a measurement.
{"formula": "ZnMn2O4", "space_group": "I4_1/amd", "property": "surface energy and band edges", "of": {"face": "(0 0 1)", "termination": "half a plane of Zn, with Mn2O4 at 1.16 Å beneath it as cut"}, "method": {"name": "r²SCAN+U (U = 1.7 eV on Mn) on a slab, with HSE06 for the band edges that are marked so", "program": "dft", "known_error": "Magnets with a gap are untested, and on ten faces of other crystals ionisation energies were on average 0.8 eV too low in r²SCAN and 0.4 eV off in HSE06, and up to 1.7 and 1.1 too low. No slab in those tests had a U."}, "notes": ["The slab was started in the crystal's magnetic order, and no other was tried at the face.", "The band edges are the crystal's own, and leave out the face's states in the gap.", "The moments are sizes, for each element's outermost atoms, however deep those lie. Each is within a sphere whose radius is about 0.4 of its atom's shortest bond, so a change in that bond at the face changes the value by that alone.", "The cut leaves half of one plane on each side, and a face that ends in a whole plane can have very different values.", "The cut breaks 12.2 Mn–O (2.28 Å) and 6.1 Zn–O (1.97 Å) bonds per nm², for the two new faces together.", "In the slab's middle, the orbitals that have a U started from the crystal's own filling. Near its faces they went on from a thinner slab's, which had started from that too. The free atoms were slightly shaken. The outer ions' other fillings weren't searched, and one may lie lower.", "The slab is bare and stoichiometric. A learned potential (PET-OMat) chose its cut and starting positions, from which r²SCAN+U relaxed it, with its middle held. A reconstruction may have been missed.", "The remaining notes are on the crystal's structure and ground state.", "In our tests on oxides, the gap in r²SCAN with a U missed measured ones by 0.5 eV on average, and was about as often too wide as too narrow.", "r²SCAN+U can choose the wrong magnetic order, or give one to a crystal that really has none."], "caution": "Some of these results are doubtful; see the notes after them.", "values": {"surface_energy_J_per_m2": 0.97, "ionisation_energy_eV": 5.57, "electron_affinity_eV": 4.09, "ionisation_energy_hse06_eV": 6.33, "electron_affinity_hse06_eV": 3.4, "gap_at_face_eV": 1.14, "filled_surface_states_above_valence_top_eV": 0.34, "tensile_surface_stress_averaged_over_directions_N_per_m": -0.5, "outer_atoms_move_out_from_slab_middle_A": {"Zn": -0.79}, "moment_within_spheres_of_topmost_atoms_μB": {"Mn": 3.23}, "their_moment_within_spheres_in_the_crystal_μB": {"Mn": 3.33}}, "structure": {"origin_choice": 2, "cell": {"a": 5.721, "c": 9.265}, "sites": [["Zn", "4a", 0, 0.75, 0.125], ["Mn", "8d", 0, 0, 0.5], ["O", "16h", 0, 0.0237, 0.2546]], "relaxed_in": "r²SCAN+U (U = 1.7 eV on Mn)", "starting_structure": "a measured one from the Crystallography Open Database", "slab": {"atoms": 140, "thickness_A": 23.2, "surface_cell": {"a": 8.06, "b": 8.12, "gamma": 90.0}}}, "ground_state": {"method": "r²SCAN+U", "program": "dft", "energy_above_hull_meV_per_atom": 0, "magnetic_order": "antiferromagnetic"}, "notes_on_the_results": {"notes": ["In HSE06 the crystal and the slab may have their open shells in different states, so its band edges are less sure.", "The remaining notes are on the crystal's structure and ground state.", "In its magnetic order, a distortion strains the crystal by up to 0.4%, which is averaged out in the structure that is given."]}, "run_times": {"this_property": ["The learned potential PET-OMat, first guess at the structure, which DFT may not use (14 atoms): 13 s on 4 vCPUs (AMD EPYC).", "The learned potential PET-OMat, screening and relaxations of candidate slabs, 3 runs (at most 96 atoms): from 87 s (1 face) to 4.3 min (13 faces) on 16 vCPUs (AMD EPYC), summing to 8.3 min.", "r²SCAN+U relaxation in a fixed cell, 15 runs (spin-polarised): from 19 s (14 atoms, 80 k-points, 5 steps) to 10 min (140 atoms, 9 k-points, cell with vacuum, 6 steps) on 16 vCPUs, summing to 44 min.", "r²SCAN+U single point, 22 runs (spin-polarised): from 7 s (28 atoms, 54 k-points) to 21 min (70 atoms, 81 k-points, cell with vacuum) on 16 vCPUs, summing to 85 min.", "r²SCAN+U single point, 2 runs (14 atoms, spin-polarised): 31 s (80 k-points) and 35 s (96 k-points) on 4 vCPUs (Intel Xeon).", "r²SCAN+U single point with band energies, 3 runs (140 atoms, spin-polarised, cell with vacuum): from 10 min (8 k-points, bands at 17 k-points) to 24 min (16 k-points, bands at 17 k-points) on 16 vCPUs (Intel Xeon), summing to 49 min.", "r²SCAN+U single point with band energies (14 atoms, 4×4×4 k-mesh, bands at 1 k-point, spin-polarised): 19 s on 4 vCPUs (Intel Xeon).", "HSE06 single point with band energies (14 atoms, 4×4×4 k-mesh, bands at 5 k-points, spin-polarised): 29 s on 16 vCPUs (AMD EPYC).", "HSE06 single point, 3 runs (84 atoms, 4 k-points, spin-polarised, cell with vacuum): 68 min to 2.0 h each on 32 vCPUs (Intel Xeon), summing to 4.3 h.", "HSE06 single point (42 atoms, 16 k-points, spin-polarised, cell with vacuum): 68 min on 16 vCPUs (AMD EPYC).", "Together these used 205 vCPU-hours.", "These runs were for 5 cuts of its faces together."]}}